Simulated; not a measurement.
{"formula": "Mg2Ni4Si3", "space_group": "Cmce", "property": "plasma frequency and Fermi velocity", "method": {"name": "r²SCAN", "program": "The DFT code and BoltzTraP2 26.3.1", "known_error": "In our tests on 28 metals, its plasma frequencies missed the measured ones by 13% in the median and were mostly too high, most of all in the magnets Fe and FeSn, at 1.7 and 2.6 times the measured."}, "notes": ["BoltzTraP2 interpolated the bands from 2760 irreducible k-points. The sums over the Fermi surface are at 300 K, without spin–orbit coupling. The plasma frequency is Drude's, unscreened. All electrons are taken to have one mean free path λ, which isn't calculated. Correlations that make electrons heavier are left out."], "structure": {"cell": {"a": 5.016, "b": 13.758, "c": 6.673}, "sites": [["Mg", "8f", 0, 0.0951, 0.398], ["Ni", "8e", 0.25, 0.4295, 0.25], ["Ni", "8f", 0, 0.176, 0.0154], ["Si", "4a", 0, 0, 0], ["Si", "8e", 0.25, 0.2624, 0.25]], "relaxed_in": "r²SCAN", "starting_structure": "a calculated one from the Alexandria database"}, "values": {"plasma_frequency_eV": 3.92, "rms_fermi_velocity_1e5_m_per_s": 4.18, "resistivity_times_mean_free_path_1e-16_ohm_m2": 14.6, "lowest_plasma_frequency_eV": 3.54, "highest_plasma_frequency_eV": 4.32, "resistivity_times_mean_free_path_along_best_axis_1e-16_ohm_m2": 12.5, "resistivity_times_mean_free_path_along_worst_axis_1e-16_ohm_m2": 17.3}, "ground_state": {"method": "r²SCAN", "program": "dft", "energy_above_hull_meV_per_atom": 24, "magnetic_order": "none"}, "notes_on_the_results": {"notes": ["The plasma frequency is 4.32 eV along b, 3.87 along a and 3.54 along c, with a root mean square of 3.92. On their own k-mesh, these sums have 0.43 states per eV and atom at the Fermi level.", "The resistivity times λ is 12.5 × 10⁻¹⁶ Ω m² along b, 14.8 along a and 17.3 along c, with a harmonic mean of 14.6."]}, "run_times": {"this_property": ["r²SCAN single point with band energies, 13 runs (18 atoms, 192 k-points): from 10 s (bands at 70 k-points) to 81 s (bands at 690 k-points) on 16 vCPUs, summing to 6.5 min.", "BoltzTraP2, band interpolation and Boltzmann transport, 5 runs (18 atoms, 8 bands): from 4 s (407 irreducible k-points) to 48 s (2,760 irreducible k-points) on 4 vCPUs, summing to 74 s.", "Together these used 1.8 vCPU-hours."]}}